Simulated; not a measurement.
{"formula": "MgGa6Sn", "space_group": "Amm2", "property": "plasma frequency and Fermi velocity", "method": {"name": "r²SCAN", "program": "The DFT code and BoltzTraP2 26.3.1", "known_error": "In our tests on 28 metals, its plasma frequencies missed the measured ones by 13% in the median and were mostly too high, most of all in the magnets Fe and FeSn, at 1.7 and 2.6 times the measured."}, "notes": ["BoltzTraP2 interpolated the bands from 1536 irreducible k-points. The sums over the Fermi surface are at 300 K, without spin–orbit coupling. The plasma frequency is Drude's, unscreened. All electrons are taken to have one mean free path λ, which isn't calculated. Correlations that make electrons heavier are left out.", "The remaining notes are on the crystal's structure and ground state.", "r²SCAN puts grey tin, the reference for Sn, about 0.1 eV per atom too far below white tin, the metal (against the real difference in Mehl et al., arXiv:2010.07168). So a metal's formation energy can be about 0.1 eV too high for each Sn atom, as our fit to measured intermetallics also finds, with a wide scatter. That changes its energy above the hull only where elemental Sn is a competing phase."], "caution": "The crystal's structure or ground state is in some doubt; see the notes after the results.", "values": {"plasma_frequency_eV": 8.35, "rms_fermi_velocity_1e5_m_per_s": 11.8, "resistivity_times_mean_free_path_1e-16_ohm_m2": 8.78, "lowest_plasma_frequency_eV": 7.44, "highest_plasma_frequency_eV": 8.8, "resistivity_times_mean_free_path_along_best_axis_1e-16_ohm_m2": 7.97, "resistivity_times_mean_free_path_along_worst_axis_1e-16_ohm_m2": 10.8}, "structure": {"cell": {"a": 3.859, "b": 9.32, "c": 8.623}, "sites": [["Mg", "2a", 0, 0, 0], ["Ga", "2a", 0, 0, 0.4697], ["Ga", "2b", 0.5, 0, 0.2481], ["Ga", "4d", 0, 0.2377, 0.2905], ["Ga", "4e", 0.5, 0.2598, 0.538], ["Sn", "2b", 0.5, 0, 0.7233]], "relaxed_in": "r²SCAN", "starting_structure": "a calculated one from the Alexandria database"}, "ground_state": {"method": "r²SCAN", "program": "dft", "energy_above_hull_meV_per_atom": 148, "magnetic_order": "none"}, "notes_on_the_results": {"notes": ["The plasma frequency is 8.80 eV along a, 8.74 along b and 7.44 along c, with a root mean square of 8.35. On their own k-mesh, these sums have 0.37 states per eV and atom at the Fermi level.", "The resistivity times λ is 7.97 × 10⁻¹⁶ Ω m² along a, 8.08 along b and 10.8 along c, with a harmonic mean of 8.78.", "The remaining notes are on the crystal's structure and ground state.", "The crystal's relaxation moved far from the starting structure."]}, "run_times": {"this_property": ["r²SCAN single point with band energies (8 atoms, 288 k-points, bands at 90 k-points): 24 s on 4 vCPUs (AMD EPYC).", "r²SCAN single point with band energies, 6 runs (8 atoms, 288 k-points): from 10 s (bands at 228 k-points) to 36 s (bands at 1,536 k-points) on 16 vCPUs (AMD EPYC), summing to 1.7 min.", "BoltzTraP2, band interpolation and Boltzmann transport, 4 runs (8 atoms, 8 bands): from 14 s (228 irreducible k-points) to 22 s (1,536 irreducible k-points) on 4 vCPUs, summing to 69 s.", "Together these used 34 vCPU-minutes."]}}